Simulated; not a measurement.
{"formula": "Re2SbO6", "space_group": "C2/c", "property": "Seebeck coefficient against doping and temperature", "of": {"carriers": "electrons"}, "method": {"name": "Boltzmann equation at a constant relaxation time, on HSE06's bands with spin–orbit coupling, as our own script fitted them to its levels and r²SCAN's", "program": "The DFT code and BoltzTraP2 26.3.1", "known_error": "In our tests on five undoped semimetals at 300 K, it had the wrong sign in two, and missed the measured coefficients by 8 to 79 μV/K, while it gave another, Fe₂VAl, a false gap of about 1 eV. In later tests with the DFT code on ScAs and WSi₂, whose bands overlap by over 1 eV, it had the right signs, and missed their small coefficients by up to 7 μV/K. Our only test on a doped crystal whose bands overlap by over 0.1 eV in r²SCAN was Cu₃SbSe₄, which is really a semiconductor, and there it missed measured coefficients by up to 370 μV/K. Our checks add no k-points between the lines that a note describes, so a value can occasionally be off by several times what they show, above all where many bands cross near an edge, as in a supercell."}, "notes": ["Each mass is that of one parabolic band with as many electrons and the same conductivity or Seebeck coefficient. Those are of the electrons alone, and count the undoped crystal's own among them.", "While one sign of carrier conducts, the coefficient depends on how the relaxation time changes with energy, and not on its length. The second set of values has scattering in proportion to the density of states, which in doped crystals missed measurements by more, nearly always falling short, and sometimes had the wrong sign. Among undoped semimetals it had the measured sign in CoSi, NbP, NbAs, TaAs and ScAs, but on r²SCAN's bands not in Fe₂VAl.", "Doping only moves the Fermi level in the static crystal's bands, which is crude at 10²¹ per cm³. Phonon drag and polarons are left out, and whether the crystal can be so doped or so heated isn't calculated."], "caution": "Some of these results are doubtful; see the notes after them.", "structure": {"cell": {"a": 16.066, "b": 4.941, "c": 5.485, "beta": 91.81}, "sites": [["Re", "8f", 0.1816, 0.2331, 0.3905], ["Sb", "4e", 0, 0.696, 0.25], ["O", "8f", 0.0693, 0.4114, 0.4254], ["O", "8f", 0.141, 0.0292, 0.1133], ["O", "8f", 0.2152, 0.4763, 0.6721]], "relaxed_in": "r²SCAN", "starting_structure": "a calculated one from the Materials Project"}, "values": {"net_doping_per_cm3": [1e+18, 1e+19, 1e+20, 1e+21], "seebeck_coefficient_microvolt_per_K": {"300 K": [-5, -5, -6, -6], "600 K": [-6, -6, -6, -3], "900 K": [-4, -4, -4, 2]}, "seebeck_coefficient_with_scattering_by_density_of_states_microvolt_per_K": {"300 K": [4, 4, 4, -1], "600 K": [17, 17, 16, 10], "900 K": [35, 35, 34, 28]}, "seebeck_coefficient_by_axis_microvolt_per_K": {"best conducting": {"300 K": [0, 0, 0, 2], "600 K": [1, 1, 1, 9], "900 K": [3, 3, 4, -11]}, "second": {"300 K": [-12, -12, -13, -13], "600 K": [-15, -15, -15, -15], "900 K": [-12, -12, -12, 14]}, "third": {"300 K": [4, 4, 3, -4], "600 K": [13, 13, 12, 8], "900 K": [19, 19, 18, 13]}}, "conductivity_over_relaxation_time_1e18_per_ohm_m_s": {"300 K": [110, 110, 110, 120], "600 K": [110, 110, 110, 120], "900 K": [110, 110, 110, 110]}, "conductivity_over_relaxation_time_by_axis_1e18_per_ohm_m_s": {"best conducting": {"300 K": [180, 180, 180, 180], "600 K": [180, 180, 180, 170], "900 K": [170, 170, 170, 170]}, "second": {"300 K": [150, 150, 160, 170], "600 K": [160, 160, 160, 170], "900 K": [160, 160, 160, 160]}, "third": {"300 K": [7.0, 7.0, 7.0, 7.1], "600 K": [7.4, 7.4, 7.4, 7.2], "900 K": [7.7, 7.7, 7.7, 7.4]}}, "undoped_seebeck_coefficient_microvolt_per_K": {"300 K": -5, "600 K": -6, "900 K": -4}, "undoped_seebeck_coefficient_with_scattering_by_density_of_states_microvolt_per_K": {"300 K": 4, "600 K": 17, "900 K": 35}, "undoped_seebeck_coefficient_by_axis_microvolt_per_K": {"best conducting": {"300 K": 0, "600 K": 1, "900 K": 3}, "second": {"300 K": -12, "600 K": -15, "900 K": -12}, "third": {"300 K": 4, "600 K": 13, "900 K": 19}}, "undoped_conductivity_over_relaxation_time_1e18_per_ohm_m_s": {"300 K": 110, "600 K": 110, "900 K": 110}, "undoped_conductivity_over_relaxation_time_by_axis_1e18_per_ohm_m_s": {"best conducting": {"300 K": 180, "600 K": 180, "900 K": 170}, "second": {"300 K": 150, "600 K": 160, "900 K": 160}, "third": {"300 K": 7.0, "600 K": 7.4, "900 K": 7.7}}, "undoped_carriers_of_each_sign_per_cm3": {"300 K": 2e+21, "600 K": 2.1e+21, "900 K": 2.1e+21}, "fermi_level_above_the_conduction_band_bottom_eV": {"300 K": [0.24, 0.24, 0.24, 0.29], "600 K": [0.23, 0.23, 0.24, 0.28], "900 K": [0.23, 0.23, 0.23, 0.28]}, "conductivity_mass_in_electron_masses": {"300 K": [0.87, 0.87, 0.87, 0.95], "600 K": [0.92, 0.92, 0.93, 1.0], "900 K": [1.0, 1.0, 1.0, 1.1]}, "seebeck_mass_in_electron_masses": {"300 K": [1.6, 1.6, 1.6, 1.4], "600 K": [1.5, 1.5, 1.5, 1.2], "900 K": [1.3, 1.3, 1.3, 1.1]}, "highest_power_factor_over_relaxation_time_1e10_W_per_m_K2_s": {"300 K": null, "600 K": 0.44, "900 K": null}, "doping_at_that_power_factor_per_cm3": {"300 K": null, "600 K": 1e+17, "900 K": null}, "seebeck_coefficient_at_that_power_factor_microvolt_per_K": {"300 K": null, "600 K": -6, "900 K": null}, "overlap_of_these_bands_eV": 0.52}, "ground_state": {"method": "r²SCAN", "program": "dft", "energy_above_hull_meV_per_atom": 0, "magnetic_order": "none"}, "notes_on_the_results": {"notes": ["The bands are r²SCAN's, corrected by a fit to HSE06's own levels at 51 k-points. Near the edges the fit misses a point that is left out of it by about 15 meV, on average.", "The bands have an overlap of 0.52 eV. A narrow gap or an overlap can change much with the method, and these results with it. HSE06 was made self-consistent on a thin k-mesh, which can widen a narrow gap by about 0.05 eV.", "Within 0.3 eV of their bottom, the conduction bands have minima at the zone-boundary point k = (1, 0, −0.5) (one valley), at a point near k = (0.12, 0.24, −0.07) (2 valleys, 0.01 eV higher), at a point near k = (0.5, 0, −0.5) (2 valleys, 0.03 eV higher) and at a point near k = (0, 0.5, 0) (2 valleys, 0.28 eV higher). Here k is in the reciprocal axes of the conventional cell. Valleys with a barrier of under 15 meV between them count as one. Where two bands cross, the interpolation can make the crossing look like a valley.", "The sums count the calculated bands' states within 1.2 eV of the band edges, with BoltzTraP2's limit on the Fermi function's argument (fd._FD_XMAX) set to 60. For the second set, our script finds the mean squared velocity at each energy in bins of 0.005 meV, on up to eight randomly shifted k-meshes.", "BoltzTraP2 interpolated the bands from 2,676 k-points that symmetry leaves distinct, and misses further points near the edges by about 2 meV. The crystal's lattice planes lie up to 8.0 Å apart, so each k-point near a band edge was put on a line of 16 across the zone, at right angles to those planes. As a check, the sums were repeated with lines of half as many, and with a Fourier series that is smoother from one line to the next, and on a coarser mesh of the interpolated bands, each time with other random shifts. That changes the given tables of Seebeck coefficients and conductivities by 3% or less, with a coefficient's size taken as at least 86 μV/K and at most 500. Any that it changes by over 5%, or doesn't give, is null, as is an axis's coefficient wherever its conductivity is. So is any mass or power factor that rests on one, or itself changes by over 10%, or whose best doping isn't settled.", "If the real crystal has a gap, even HSE06 may leave it too narrow or closed, since the structure was relaxed without one, which can move the bonds that set it.", "The undoped crystal's own electrons and holes change the coefficient by 10 μV/K or more up to 10²¹ per cm³ at 300 K, up to 10²¹ at 600 K and up to 10²¹ at 900 K, and the second set's often at heavier doping and lower temperature too. Those values, of which some even have their sign reversed, hang on the overlap, and on giving electrons and holes the same relaxation time.", "The undoped values hang on the overlap, and the coefficient above all on the assumption that electrons and holes have the same relaxation time. At 300, 600 and 900 K the two sets disagree even in its sign, so the bands alone don't settle it.", "The values without an axis are for grains of all orientations side by side. In so low a symmetry the axes are the conductivity's principal ones, which are found anew at each doping and temperature. It can conduct under 5% as well along the third as it does at best, so the coefficient there is of little use, and a few carriers of the other sign can set it.", "The highest power factor is sought among the dopings of 10¹⁷ to 10²¹ per cm³ that give the coefficient the carriers' own sign, and leave the Fermi level within 0.5 eV of the overlap. At 600 K it is still rising at one of those limits. At 600 K its coefficient is under 100 μV/K in size, so the carriers' own conduction of heat would leave a poor thermoelectric."]}, "run_times": {"this_property": ["r²SCAN+SOC single point with band energies, 13 runs (18 atoms, 240 k-points): from 28 s (bands at 9 k-points) to 61 s (bands at 89 k-points) on 16 vCPUs (AMD EPYC), summing to 9.8 min.", "Gaussian-process model of a hybrid's correction to the bands, 4 runs: 1 to 2 s each on 4 vCPUs (AMD EPYC), summing to 7 s.", "HSE06+SOC single point with band energies, 4 runs (18 atoms, 25 k-points, light settings): from 1.8 min to 2.3 min (both of those: bands at 9 k-points) on 16 vCPUs (AMD EPYC), summing to 8.2 min.", "r²SCAN+SOC single point with band energies, 22 runs (18 atoms, 240 k-points): from 43 s (bands at 93 k-points) to 3.9 min (bands at 92 k-points) on 16 vCPUs (Intel Xeon), summing to 47 min.", "BoltzTraP2, band interpolation and Boltzmann transport, 3 runs (18 atoms, 8 bands): from 1.7 min (1,452 irreducible k-points) to 3.7 min (2,676 irreducible k-points) on 16 vCPUs (AMD EPYC), summing to 8.6 min.", "BoltzTraP2, band interpolation and Boltzmann transport (18 atoms, 8 bands, 2,676 irreducible k-points): 1.9 min on 4 vCPUs (AMD EPYC).", "BoltzTraP2, band interpolation and search for valleys (18 atoms, 8 bands, 653 irreducible k-points): 36 s on 4 vCPUs (AMD EPYC).", "Together these used 20 vCPU-hours."]}}